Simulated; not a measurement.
{"formula": "Sc6CSe2", "space_group": "P2_1/c", "property": "relaxed structure and formation energy", "method": {"name": "r²SCAN", "program": "dft", "known_error": "On compounds other than oxides and halides in our tests, it missed measured formation enthalpies by 0.06 eV per atom and volumes by 1.6% on average. Its competing phases and elements may have used any of our builds. Put on one zero, their energies agreed within 0.13 meV per atom in nine of ten, but about one magnetic run in fifty ended in another state."}, "notes": ["A learned potential took the relaxation's first steps, and DFT finished it. No distortion of lower symmetry was looked for, except any that an order of spins or orbitals brings, so the crystal may be unstable against one.", "The hull is built from a list of measured and predicted phases of these elements, in the same method. Most of those were relaxed by a learned potential and then loosely by DFT, which in a few left the potential's cell as it was.", "In our tests the cohesive energies of 22 transition metals missed by 0.4 eV per atom on average, and a compound carries its elements' errors in proportion.", "The states at the Fermi level are averaged over about 0.1 eV.", "A label such as Sc1 counts that element's sites, in the structure's order.", "The formation energy is relative to hcp Sc (ferromagnetic in r²SCAN, unlike the real metal; the moments lower that metal by about 40 meV per Sc atom), graphite and trigonal Se.", "Our list of phases has no other structure of this formula, so none was compared."], "caution": "Some of these results are doubtful; see the notes after them.", "structure": {"cell": {"a": 5.961, "b": 6.718, "c": 10.285, "beta": 120.85}, "sites": [["Sc", "4e", 0.0943, 0.0285, 0.2432], ["Sc", "4e", 0.1937, 0.6953, 0.0535], ["Sc", "4e", 0.3689, 0.1762, 0.0463], ["C", "2a", 0, 0, 0], ["Se", "4e", 0.3337, 0.1219, 0.7635]], "relaxed_in": "r²SCAN", "before_relaxation": {"source": "a calculated one from the Alexandria database", "space_group": "P2_1/c", "cell": {"a": 5.966, "b": 6.762, "c": 10.293, "beta": 121.08}, "sites": [["Sc", "4e", 0.0997, 0.028, 0.2444], ["Sc", "4e", 0.1938, 0.697, 0.0533], ["Sc", "4e", 0.3689, 0.1758, 0.0461], ["C", "2a", 0, 0, 0], ["Se", "4e", 0.3304, 0.1198, 0.7624]]}}, "values": {"formation_energy_eV_per_atom": -0.979, "energy_above_hull_meV_per_atom": 56, "cohesive_energy_eV_per_atom": 5.07, "band_gap_eV": 0.0, "states_at_fermi_level_per_eV_per_atom": 0.85, "unenhanced_sommerfeld_coefficient_mJ_per_K2_per_mol_of_atoms": 2.01, "density_g_per_cm3": 4.13, "volume_Å3_per_atom": 19.64, "magnetic_order": "ferromagnetic", "kind_of_order_is_decided_in_this_method": false, "net_moment_μB_per_formula_unit": 0.66, "dimensions_of_bonding": 3, "is_polar": false, "nearest_neighbours_Å": {"Sc–C": 2.27, "Sc–Se": 2.7}, "neighbours": {"Sc1": "1 C at 2.27 Å, 2 Se at 2.70 and 2.71 Å and 10 Sc at 3.15 to 3.66 Å [1 more Se at 3.59 Å]", "Sc2": "1 C at 2.27 Å, 3 Se (1 at 2.75, 1 at 2.84 and 1 at 3.20 Å) and 10 Sc at 3.08 to 3.65 Å", "Sc3": "1 C at 2.32 Å, 3 Se (1 at 2.71, 1 at 2.72 and 1 at 2.83 Å) and 10 Sc at 3.08 to 3.66 Å", "C": "6 Sc (4 at 2.27 and 2 at 2.32 Å) [CSc₆ octahedron, angles 84 to 96°]", "Se": "8 Sc (7 at 2.70 to 2.84 and 1 at 3.20 Å)"}, "lowest_mixture_of_other_formulas": [{"formula": "Sc6CSe5", "space_group": "C2/m", "share_of_atoms": 0.41, "formation_energy_eV_per_atom": -1.71, "structure_is_by_analogy": true}, {"formula": "Sc", "share_of_atoms": 0.308}, {"formula": "Sc6C3Se2", "space_group": "C2/m", "share_of_atoms": 0.282, "formation_energy_eV_per_atom": -1.18, "structure_is_from": "Alexandria"}], "energy_above_that_mixture_meV_per_atom": 56}, "notes_on_the_results": {"notes": ["Through its 1 C and 2 Se, Sc1 shares edges with 3 Sc, and corners with 13 Sc (Sc–C/Se–Sc 67 to 180°). Through its 1 C and 3 Se, Sc2 shares edges with 5 Sc, and corners with 16 Sc (Sc–C/Se–Sc 67 to 180°). Through its 1 C and 3 Se, Sc3 shares edges with 6 Sc, and corners with 14 Sc (Sc–Se/C–Sc 74 to 180°).", "The magnetic order is undecided, since the lowest states are too close to rank with confidence. DFT often gives a metal weak moments that the real one lacks, so this one's may not be real."]}, "run_times": {"relaxation_and_ground_state": ["The learned potential PET-MAD, first guess at the structure, which DFT may not use (18 atoms): 11 s on 4 vCPUs (AMD EPYC).", "r²SCAN single point (18 atoms, 24 k-points, spin-polarised): 32 s on 4 vCPUs (AMD EPYC).", "r²SCAN single point, 11 runs (18 atoms): from 10 s (126 k-points, light settings) to 1.9 min (240 k-points, spin-polarised) on 16 vCPUs, summing to 7.0 min.", "r²SCAN relaxation (18 atoms, 120 k-points, spin-polarised, 9 steps): 2.1 min on 16 vCPUs (AMD EPYC).", "r²SCAN single point with band energies (18 atoms, 240 k-points, bands at 204 k-points, spin-polarised): 88 s on 16 vCPUs (AMD EPYC).", "Together these used 2.9 vCPU-hours."]}}